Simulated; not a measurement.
{"property": "adsorption energy", "adsorbate": "SiMe3(OH)", "adsorbate_name": "hydroxytrimethylsilane", "adsorbate_formula": "C3H10OSi", "surface": "bare Mo(110)", "series": ["Adsorption of trimethylsilyl compounds, Me3SiX, on bare Mo(110), changing the group X", "Adsorption of SiMe3(OH) on the close-packed faces of bare metals, changing the metal", "Adsorption of SiMe3(OH) on the metals, nitrides and oxides that meet in selective deposition, changing the surface"], "definition": "The energy of the slab with one adsorbate, less those of the relaxed clean slab and the free adsorbate, so that a negative one means binding. It has no zero-point, thermal or spin–orbit term.", "method": "Plane-wave PAW DFT, with a dipole correction and Gaussian smearing of 0.2 eV, extrapolated to none. r²SCAN+rVV10 relaxed the slabs at a cutoff of 570 eV with a Γ-centred 3×3 mesh. rev-vdW-DF2 and vdW-DF2 each relaxed the lowest structure and its references again, with no search of its own (so a looser form may be lower in it) and with the slab scaled to its own lattice, at 510 eV (570 for vdW-DF2). The free adsorbate is in a box, at Γ with 0.01 eV of smearing, relaxed from a conformer that the learned potential OrbMol chose. The DFT code's cutoffs are the middle of a smooth edge, and its single points have its search for lower electronic states. The slab's runs have no spin.", "slab": "The slab was cut from the bulk crystal, with 4 atomic layers. The lowest 2 are held at the bulk's places. Its cell has 64 Mo, and one adsorbate on one side, which is 0.89 per nm².", "search": "The learned potential PET-MAD with D3 and another learned potential proposed poses from 240 starts and 48 further moves. DFT took a few steps in 10 trials, and went on to relax 5. The search was for the whole molecule, and didn't look for its reactions, whose products may lie much lower. Starts were put in contact, so a barrier may lie between the gas and a structure here.", "known_errors": "Against 16 measured energies of NH₃ and small organic molecules on Cu, Ag, Au and Pt, r²SCAN+rVV10 failed our check. It missed them by 0.22 eV on average (31% of their mean), always binding too strongly, and changes between like cases by 0.22 eV (42%). The other methods' errors in the energies were 11% in rev-vdW-DF2, 34% in vdW-DF2 and 55% in RPBE (4 cases). None of those adsorbates had Si. Against the RPA on its own structures, on Cu, Ru, Mo and TiN, r²SCAN+rVV10 bound molecules more strongly by 0.42 eV on average (44%, in 38 cases), and atoms and radicals by 0.45 eV (12%, in 17). rev-vdW-DF2 did so by 21% and 13%. In 70 random cases, two searches that were at least as thorough as this one differed by over 0.05 eV in five (by up to 1.2 eV, or about 50%), and in a sixth only one of them found a minimum with the molecule whole. So a lower structure is missed in a few per cent or more. In 25 cases, 1.3 to 2 times the area moved the energy by 0.02 eV on average (1%), and 0.19 at most. On ten metallic faces two more held layers moved CO's and O's energies by 0.06 eV on average (2%), and by 0.13 at most.", "adsorption_energy_eV": {"r²SCAN+rVV10": -1.16, "rev-vdW-DF2": -1.01, "vdW-DF2": -0.79}, "agreement": "The 3 functionals agree on the sign. They span 0.37 eV, or 32% of r²SCAN+rVV10's value.", "log10_of_the_desorption_rate_per_s": {"about": "Only an estimate, which takes the binding energy for the barrier. Its prefactor of 1e16 per second is assumed, and could be off by two or three powers of ten. Each 0.1 eV of error in the energy is about another, and r²SCAN+rVV10 mostly binds too strongly, so the true rate is probably higher, and may lie outside the range. A reaction may come first.", "150 °C": {"r²SCAN+rVV10": 2, "range_over_the_functionals": [2, 7]}, "300 °C": {"r²SCAN+rVV10": 6, "range_over_the_functionals": [6, 9]}}, "in_r²SCAN+rVV10": {"geometry": {"about": "A bond here is a distance within 0.4 Å of the sum of two covalent radii, or 0.3 Å with H.", "binding": "Its O is bonded to 1 Mo of the surface.", "bonds_to_the_surface": {"adsorbate O (which had bonds to 1 H and 1 Si) to surface Mo": {"ang": [2.23], "bond_index_ICOBI": [0.27]}}, "height_of_its_lowest_O_over_the_outermost_Mo_ang": 2.33, "its_most_changed_bonds_free_and_adsorbed_ang": {"Si–O": [[1.657, 1.709]], "Si–C": [[1.867, 1.853], [1.867, 1.859], [1.858, 1.852]], "O–H": [[0.958, 0.969]]}, "angles_free_and_adsorbed_deg": {"at its bonded O": [[117.7], [116.2]]}, "largest_move_in_the_slab_but_for_H_ang": {"Mo": 0.11}, "shortest_distance_to_its_periodic_images_ang": 6.89}, "parts_of_the_energy_eV": {"straining_the_slab": 0.08, "straining_the_adsorbate": 0.09, "joining_the_two_in_those_shapes": -1.33}, "rVV10's_term_within_the_whole_eV": -0.42, "bader_charges_e": {"net_on_the_adsorbate's_atoms": -0.05, "at_its_closest_bonds_before_and_after": {"adsorbate O (which had bonds to 1 H and 1 Si)": [-1.43, -1.45], "surface Mo": [-0.07, 0.2]}}, "dipole_of_the_free_adsorbate_debye": 1.27, "work_function_clean_and_covered_eV": [4.74, 3.72], "d_band_centre_of_the_clean_site_from_the_fermi_level_eV": {"Mo": -0.22}, "other_relaxed_structures": [{"binding": "Its H is near enough to the surface's Mo for a long or partial bond.", "closest_bonds": ["adsorbate H (which had bonds to 1 C) to surface Mo, 2.34 Å"], "energy_from_the_same_zero_eV": -0.59}], "structure": {"about": "In Å, from the slab's nearest atom, with z along the outward normal.", "cell_ang": [[10.891, 0.0, 0.0], [-3.63, 10.268, 0.0], [0.0, 0.0, 28.0]], "adsorbate": ["Si 0.53 0.55 3.64", "C -0.05 2.31 3.68", "H 0.27 2.80 4.60", "H -1.14 2.37 3.61", "H 0.37 2.88 2.84", "C 2.37 0.40 3.57", "H 2.69 -0.64 3.44", "H 2.83 0.78 4.49", "H 2.79 0.98 2.74", "C -0.21 -0.46 5.02", "H 0.13 -0.09 5.99", "H -1.30 -0.42 5.01", "H 0.10 -1.51 4.95", "O -0.10 -0.16 2.22", "H -0.69 -0.92 2.34"], "nearest_atoms_of_the_slab": ["Mo 0.00 0.00 0.00", "Mo 2.73 0.01 -0.12", "Mo -1.83 -2.59 -0.12", "Mo -0.90 2.58 -0.13", "Mo 1.83 2.59 -0.12", "Mo -2.74 -0.01 -0.13", "Mo 0.90 -2.59 -0.13", "Mo 4.55 2.57 -0.11", "Mo 0.91 5.14 -0.11", "Mo 5.45 0.00 -0.11"]}}, "as_the_other_functionals_relaxed_it": {"rev-vdW-DF2": {"lattice_longer_by_percent": 0.1, "bond_from_its_O_to_Mo_ang": 2.23}, "vdW-DF2": {"lattice_longer_by_percent": 2.7, "bond_from_its_O_to_Mo_ang": 2.35}}, "orbital_levels_from_the_vacuum_eV": {"about": "An empty level within 1.2 eV of the vacuum is left out.", "r²SCAN+rVV10": {"free_adsorbate": {"highest_filled": -6.87}}}, "runs_below": "They are those on the slab with its adsorbate, and any that ran out of memory. The references' had like inputs, and are left out with their warnings. The first steps were stopped after six on purpose, which the DFT code can call a failure.", "run_times": ["relaxations with a learned potential, and not DFT (79 atoms): 28 s on one shared H100.", "search for poses with the learned potential PET-MAD-S 1.6.0 and D3 (79 atoms): 994 s on 16 vCPUs (AMD EPYC).", "r²SCAN+rVV10 first steps from several poses in the DFT code, 3 runs (79 atoms): 2,045 to 2,159 s each on 8 vCPUs (AMD EPYC, Intel Xeon).", "r²SCAN+rVV10 relaxation, 5 runs (79 atoms): 172 to 4,336 s each on 8 vCPUs (AMD EPYC, Intel Xeon).", "run in the DFT code that needed more memory, 3 runs: 310 to 1,640 s each on 8 vCPUs (AMD EPYC, Intel Xeon).", "r²SCAN+rVV10 single point, 2 runs (79 atoms): 557 to 721 s each on 16 vCPUs (Intel Xeon).", "r²SCAN+rVV10 single point, 3 runs (79 atoms): 315 to 1,334 s each on 8 vCPUs (AMD EPYC, Intel Xeon).", "rev-vdW-DF2 relaxation (79 atoms): 631 s on 8 vCPUs (Intel Xeon).", "rev-vdW-DF2 single point (79 atoms): 168 s on 8 vCPUs (Intel Xeon).", "vdW-DF2 relaxation (79 atoms): 1,734 s on 8 vCPUs (AMD EPYC).", "vdW-DF2 single point (79 atoms): 87 s on 16 vCPUs (AMD EPYC)."]}